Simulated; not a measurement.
{"reaction": "SbH2(NiPr2) → SbH2 + NiPr2", "what": "Loss of NiPr2 from (diisopropylamido)dihydridoantimony as a radical, in the gas", "ligands": {"NiPr2": "diisopropylamido"}, "about": "Each species is calculated as one uncharged molecule in vacuum, in its lowest form found, whatever its form in a real solid, liquid or vapour. Molecules are chosen to fill series, and some have never been made.", "series": ["Loss of NiPr2 from MH2(NiPr2) as a radical, in the gas", "Loss of X from SbH2X as a radical, in the gas", "Loss of NiPr2 from Sb(NiPr2)Z2 as a radical, in the gas"], "method": {"program": "The DFT code, in Gaussian basis sets, with all electrons and scalar relativity (X2C).", "structures": "Shapes, conformers and spins were searched with the learned potential OrbMol-v2. The lowest few of each spin were then relaxed in PBE0-D3(BJ), which also gave the harmonic vibrations. That used x2c-TZVPPall on C and H, and the energies' basis on other atoms.", "energies": "Single points on those structures, each with a search for lower electronic states, in x2c-TZVPPall (quadruple zeta from K on) with added diffuse functions, and with no counterpoise correction. Open shells are unrestricted, and so is a singlet where that lowers it. Each species has the spin that is lowest in ωB97M-V, which is the main method. ωB97M(2) is a double hybrid.", "CCSD(T)": "On restricted Hartree–Fock orbitals, in x2c-TZVPPall, plus MP2's change on going to x2c-QZVPPall with added diffuse functions. Hf to Hg instead have cc-pwCVTZ-PP and cc-pwCVQZ-PP, with core potentials. The valence is correlated, with any shells just under it, and the rest is frozen. It isn't extrapolated to a complete basis.", "thermal_terms": "An ideal gas at 1 bar, of rigid rotors with PBE0-D3(BJ)'s unscaled harmonic vibrations. The entropy of modes under about 100 cm⁻¹ is damped by Grimme's formula. Only one conformer counts, so entropies and free energies of floppy molecules are rough. All the methods share these terms, and the spin–orbit shift.", "charges_and_bond_orders": "Intrinsic charges and spin populations come from the DFT code's own form of intrinsic atomic orbitals, and bond orders are Wiberg–Mayer indices in similar orbitals.", "spin_orbit_coupling": "Its shift is that of self-consistent two-component PBE0, in a triple-zeta basis with spin–orbit core potentials on heavy atoms. A light degenerate radical has its first-order lowering instead, and a free F, Cl or Br atom has its hydride's shift plus that lowering (an atom's from the DFT code's built-in PBE atom)."}, "check_against_measurements": "This reaction counts as unchecked, as the check had too few cases like it. On 36 measured main-group bond enthalpies (nearly all to H, halogens or alkyls, and none of them to Ga or In), ωB97M-V is off by a mean of 10 kJ/mol (3.1%), and passes the marks that were set beforehand.", "check_of_the_search": "Of 139 random reactions that were searched again, with 2.5 times the effort and other random starts, 0 of 263 species and 2 of 32 saddles came out over 4 kJ/mol lower. The largest fall in a barrier was 41 kJ/mol (13%). The reaction enthalpies moved by a mean of 0.1 kJ/mol (0.04%). That leaves out 1 whose repeat hadn't ended.", "products_less_reactants": {"enthalpy_at_298_K_kJ_per_mol": {"ωB97M-V": 193.5, "PBE0-D3(BJ)": 186.4, "r²SCAN-D4": 169.2, "ωB97M(2)": 203.0, "CCSD(T)": 198.3}, "agreement": "The 5 values agree on its sign. They span 34 kJ/mol, or 17% of ωB97M-V's.", "its_parts_kJ_per_mol": {"ωB97M-V electronic energy": 206.2, "spin–orbit shift": -1.0, "PBE0-D3(BJ) zero-point energy": -15.6, "heating to 298 K": 3.9}, "PBE0-D3(BJ)_entropy_at_298_K_J_per_mol_K": 177, "ωB97M-V_Gibbs_energy_at_1_bar_kJ_per_mol": {"298 K": 141, "500 K": 105, "700 K": 69}, "D3(BJ)_dispersion's_part_of_PBE0's_value_kJ_per_mol": 20.6}, "the_broken_bond_in_PBE0-D3(BJ)": {"ligand": "NiPr2", "distances_Å": {"Sb–N": 2.025}, "bond_order": 0.88, "relaxed_force_constant_N_per_m": 258, "ligand's_intrinsic_charge_e": -0.32, "ligand's_Bader_charge_e": -0.51, "electronic_energy_to_part_the_unrelaxed_fragments_kJ_per_mol": 219, "their_relaxation_afterwards_kJ_per_mol": {"the rest": 0, "the ligand": -21}}, "ceilings_on_the_rate": {"method": "A rough ceiling, as no path was searched: the equilibrium constant, times the rate at which the two products would rejoin if every collision of hard spheres 5 Å across did so, and at most kT/h. A barrier to rejoining, a change of spin or the need to line up makes the real rate lower, perhaps by powers of ten. It's the forward rate alone, in the high-pressure limit, so a small molecule at a reactor's pressure can be far slower, and a surface far faster. The rates aren't checked against measurements, and an error of 10 kJ/mol changes one 8-fold at 300 °C. The methods share their entropies, whose error can be tenfold too, and isn't in the spread.", "200 °C": {"log10_of_the_rate_per_s": {"ωB97M-V": -2.4, "PBE0-D3(BJ)": -1.6, "r²SCAN-D4": 0.3, "ωB97M(2)": -3.4, "CCSD(T)": -2.9}, "spread_across_methods_in_powers_of_ten": 3.7, "in_ωB97M-V": {"set_by": "the products' parting", "ΔH_kJ_per_mol": 192, "log10_of_the_prefactor_of_exp(−ΔH/RT)_per_s": 18.9}}, "300 °C": {"log10_of_the_rate_per_s": {"ωB97M-V": 1.3, "PBE0-D3(BJ)": 2.0, "r²SCAN-D4": 3.5, "ωB97M(2)": 0.4, "CCSD(T)": 0.9}, "spread_across_methods_in_powers_of_ten": 3.1, "in_ωB97M-V": {"set_by": "the products' parting", "ΔH_kJ_per_mol": 192, "log10_of_the_prefactor_of_exp(−ΔH/RT)_per_s": 18.8}}, "400 °C": {"log10_of_the_rate_per_s": {"ωB97M-V": 3.9, "PBE0-D3(BJ)": 4.4, "r²SCAN-D4": 5.8, "ωB97M(2)": 3.1, "CCSD(T)": 3.5}, "spread_across_methods_in_powers_of_ten": 2.6, "in_ωB97M-V": {"set_by": "the products' parting", "ΔH_kJ_per_mol": 190, "log10_of_the_prefactor_of_exp(−ΔH/RT)_per_s": 18.6}}}, "species": [{"species": "SbH2(NiPr2)", "name": "(diisopropylamido)dihydridoantimony", "formula": "C6H16NSb", "spin": "singlet", "starts_relaxed": {"by the learned potential": 32, "by DFT, until clearly higher": 3}, "in_PBE0-D3(BJ)": {"bonds_to_the_centre": [{"ligand": "H", "count": 1, "distances_Å": {"Sb–H": 1.728}, "bond_order": 0.93, "relaxed_force_constant_N_per_m": 203, "ligand's_intrinsic_charge_e": -0.14}, {"ligand": "H", "count": 1, "distances_Å": {"Sb–H": 1.714}, "bond_order": 0.95, "relaxed_force_constant_N_per_m": 219, "ligand's_intrinsic_charge_e": -0.11}, {"ligand": "NiPr2", "count": 1, "distances_Å": {"Sb–N": 2.025}, "bond_order": 0.88, "relaxed_force_constant_N_per_m": 258, "ligand's_intrinsic_charge_e": -0.32}], "angles_degrees": {"H–Sb–H": [90], "H–Sb–N": [93, 98]}, "centre's_charge_e": {"intrinsic": 0.56, "Bader": 1.21}, "dipole_moment_D": 0.77, "highest_filled_level_eV": -6.01, "orbital_gap_eV": 5.58, "zero_point_energy_kJ_per_mol": 546.6, "entropy_at_298_K_J_per_mol_K": 447, "strongest_harmonic_infrared_bands_[cm⁻¹,km/mol]": [[1227, 101], [1873, 215], [1937, 184], [3121, 93], [3136, 59]], "atoms_Å": "Sb 0.000 0.000 0.000; H 0.102 1.006 1.401; H -0.692 1.295 -0.883; C 3.006 -1.325 0.734; C 2.831 -0.736 -0.664; C 2.503 -1.831 -1.669; N 1.853 0.345 -0.740; C 2.363 1.713 -0.759; C 3.133 2.001 -2.043; C 3.182 2.091 0.471; H 3.812 -2.062 0.752; H 3.232 -0.550 1.466; H 2.092 -1.837 1.052; H 3.793 -0.303 -0.956; H 3.255 -2.623 -1.651; H 2.447 -1.420 -2.677; H 1.537 -2.288 -1.436; H 1.480 2.359 -0.772; H 4.054 1.418 -2.105; H 2.520 1.763 -2.914; H 3.413 3.055 -2.091; H 2.614 1.916 1.386; H 3.458 3.147 0.440; H 4.107 1.511 0.524"}}, {"species": "SbH2", "name": "antimony dihydride", "formula": "H2Sb", "spin": "doublet", "⟨S²⟩_in_ωB97M-V": 0.754, "starts_relaxed": {"by the learned potential": 8, "by DFT, until clearly higher": 3}, "in_PBE0-D3(BJ)": {"bonds_to_the_centre": [{"ligand": "H", "count": 2, "distances_Å": {"Sb–H": 1.712}, "bond_order": 0.99, "relaxed_force_constant_N_per_m": 225, "ligand's_intrinsic_charge_e": -0.09}], "angles_degrees": {"H–Sb–H": [90]}, "centre's_charge_e": {"intrinsic": 0.17, "Bader": 0.66}, "centre's_intrinsic_spin_population": 1.05, "dipole_moment_D": 0.24, "highest_filled_level_eV": -6.38, "orbital_gap_eV": 3.27, "zero_point_energy_kJ_per_mol": 28.4, "entropy_at_298_K_J_per_mol_K": 235, "strongest_harmonic_infrared_bands_[cm⁻¹,km/mol]": [[839, 34], [1955, 329]], "atoms_Å": "Sb 0.000 0.000 0.000; H -0.379 -0.362 1.630; H 1.387 -0.999 0.090"}}, {"species": "NiPr2", "name": "diisopropylaminyl radical", "formula": "C6H14N", "smiles": "CC(C)[N]C(C)C", "spin": "doublet", "⟨S²⟩_in_ωB97M-V": 0.754}], "run_times": ["search over shapes, conformers and spins, with the learned potential OrbMol-v2, 3 runs (3 to 24 atoms): 14 to 222 s each on 4 vCPUs (AMD EPYC).", "PBE0-D3(BJ) relaxations and vibrations, in the DFT code, 2 runs (21 to 24 atoms): 71 to 437 s each on 8 vCPUs (AMD EPYC).", "single points in four functionals, with PBE0's charges and bond orders, in the DFT code, 2 runs (21 to 24 atoms): 65 to 202 s each on 8 vCPUs (AMD EPYC).", "PBE0-D3(BJ) relaxations and vibrations, in the DFT code (3 atoms): 41 s on 4 vCPUs (AMD EPYC).", "single points in four functionals, with PBE0's charges and bond orders, in the DFT code (3 atoms): 16 s on 4 vCPUs (AMD EPYC).", "PBE0 single points without and with spin–orbit coupling, in the DFT code, 2 runs (21 to 24 atoms): 26 to 93 s each on 8 vCPUs (AMD EPYC).", "CCSD(T) in a triple-zeta basis, and MP2 in a quadruple-zeta one, in the DFT code, 2 runs (21 to 24 atoms): 458 to 586 s each on 32 vCPUs (AMD EPYC).", "PBE0 single points without and with spin–orbit coupling, in the DFT code (3 atoms): 6 s on 4 vCPUs (AMD EPYC).", "CCSD(T) in a triple-zeta basis, and MP2 in a quadruple-zeta one, in the DFT code (3 atoms): 6 s on 4 vCPUs (AMD EPYC).", "CCSD(T) in a triple-zeta basis, and MP2 in a quadruple-zeta one, in the DFT code, in which at least one calculation stopped for want of memory (21 atoms): 104 s on 16 vCPUs (AMD EPYC).", "PBE0-D3(BJ) single points of the two unrelaxed fragments, in the DFT code (21 atoms): 12 s on 8 vCPUs (AMD EPYC)."]}